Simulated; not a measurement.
{"formula": "ReP4", "space_group": "Pbca", "property": "effective masses", "method": {"name": "r²SCAN without spin–orbit coupling or phonons, as the bare bands' conductivity masses, averaged over each edge's carriers at 300 K", "program": "The DFT code and BoltzTraP2 26.3.1", "known_error": "In our tests against HSE06 with spin–orbit coupling, r²SCAN's mean masses were 8% off for the electrons of 12 semiconductors and 13% off for the holes of nine, which were mostly too light."}, "notes": ["A carrier's mass is the harmonic mean over directions.", "The distance to the next band is the least at one k-point, among the states within 0.1 eV of the edge.", "Spin–orbit coupling on its heavy atoms can change the masses markedly.", "Coordinates of k are in the reciprocal axes of the conventional cell."], "caution": "Some of these results are doubtful; see the notes after them.", "values": {"electron_mass_mₑ": 1.7, "electron_masses_by_direction_mₑ": {"along a": 1.5, "along b": 1.6, "along c": 2.1}, "electron_density_of_states_mass_mₑ": 3.3, "effective_density_of_conduction_states_at_300_K_per_cm3": 1.5e+20, "conduction_bottom_at": "near k = (0, 0, 0.47)", "distance_to_the_next_conduction_band_eV": 0.0, "hole_mass_mₑ": 0.73, "hole_masses_by_direction_mₑ": {"along c": 0.33, "along b": 1.1, "along a": 4.3}, "hole_density_of_states_mass_mₑ": 1.6, "effective_density_of_valence_states_at_300_K_per_cm3": 4.9e+19, "valence_top_at": "near k = (0.17, 0, 0)", "distance_to_the_next_valence_band_eV": 0.15}, "structure": {"cell": {"a": 6.252, "b": 9.267, "c": 10.877}, "sites": [["Re", "8c", 0.1219, 0.1095, 0.0757], ["P", "8c", 0.0007, 0.2086, 0.4303], ["P", "8c", 0.0618, 0.2169, 0.7355], ["P", "8c", 0.1885, 0.5524, 0.7381], ["P", "8c", 0.2435, 0.5435, 0.4185]], "relaxed_in": "r²SCAN", "starting_structure": "a calculated one from the Materials Project"}, "ground_state": {"method": "r²SCAN", "program": "dft", "energy_above_hull_meV_per_atom": 0, "magnetic_order": "none"}, "notes_on_the_results": {"notes": ["HSE06 puts the valence top at Γ, so the holes' masses may differ from these.", "The remaining notes are on the crystal's structure and ground state.", "At its size, the gap in r²SCAN is typically 20 to 40% too narrow, by our tests, and can be under half the real one."]}, "run_times": {"this_property": ["r²SCAN single point with band energies, 7 runs (40 atoms, 54 k-points): from 14 s (bands at 2 k-points) to 91 s (bands at 320 k-points) on 16 vCPUs (AMD EPYC), summing to 6.7 min.", "BoltzTraP2, band interpolation and Boltzmann transport (40 atoms, 8 bands, 643 irreducible k-points): 11 s on 4 vCPUs (AMD EPYC).", "Together these used 1.8 vCPU-hours."]}}